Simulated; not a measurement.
{"formula": "Ba2MnNbO6", "space_group": "C2/c", "property": "lattice thermal conductivity", "of": {"temperature_K": 600}, "method": {"name": "the phonons' Boltzmann equation with three-phonon, four-phonon and isotope scattering but none by spins, and wave-like tunnelling between branches, on forces from r²SCAN+U", "program": "The DFT code, phono3py 4.13 and FourPhonon 1.3, with our own scripts for the force constants", "known_error": "In our test of r²SCAN near 300 K on 7 crystals with such strongly damped phonons, it was typically a factor of 1.4 from the measured value, and mostly too low. None of those was a metal or a magnet, or held hydrogen."}, "notes": ["The crystal is taken as perfectly ordered, and any mixing of its elements on one kind of site, as in a solid solution, would usually lower the conductivity, and greatly if their masses differ widely.", "The conductivity is a mean over directions, for the perfect lattice as it is at 0 K, whether or not that survives to this temperature.", "The force constants were fitted to the forces in 36 randomly displaced supercells, with Born charges found by perturbation theory with PBEsol+U, on the crystal as relaxed in that, with a U of 3.9 eV on Mn.", "The forces are those of the antiferromagnetic state that was calculated, at 0 K. Heat that the spins carry is left out, and so is their scattering of phonons. That scattering would lower the lattice's part, above all where the spins are disordered. In our test at 300 K, MnF₂, MnO and MnTe, and NiO and Fe₂O₃ with a U, came out at 0.7 to 1.4 times their measured conductivities, but Cr₂O₃ at 3.4 times.", "The strongest bonds set the cubic forces' share, which says little of a loosely held atom.", "The carriers' medians are weighted by the heat that each mode carries, and that of the free path needn't be the product of the other two. These medians follow whichever modes still carry the heat, so more scattering can raise them.", "Branches are counted from the lowest at each wavevector.", "The phonons' mesh has 350 wavevectors, and a listed mode's share of the heat is that of all its equivalent wavevectors together. The modes nearest Γ also stand for the longer waves that the mesh misses, so their shares, and those of the lowest frequencies, depend on the mesh.", "Tunnelling between branches is in the conductivity, and is left out of the shares of the heat and of the medians.", "The heat capacity and the diffusivity too are the vibrations' alone.", "Wavevectors q are in the reciprocal axes of the conventional cell.", "The remaining notes are on the crystal's structure and ground state.", "In our tests on oxides, the gap in r²SCAN with a U missed measured ones by 0.5 eV on average, and was about as often too wide as too narrow.", "r²SCAN+U can choose the wrong magnetic order, or give one to a crystal that really has none."], "caution": "Some of these results are doubtful; see the notes after them.", "values": {"conductivity_W_per_m_K": 3.0, "conductivity_by_axis_W_per_m_K": {"a": 3.3, "b": 2.7, "c": 3.1}, "principal_conductivities_W_per_m_K": [2.7, 3.0, 3.3], "isotopically_pure_conductivity_W_per_m_K": 3.0, "conductivity_in_100_nm_grains_W_per_m_K": 2.4, "conductivity_by_axis_within_one_100_nm_grain_W_per_m_K": {"a": 2.6, "b": 2.2, "c": 2.5}, "frequency_below_which_heat_is_carried_in_100_nm_grains_cm-1": {"50%": 69, "90%": 260}, "percent_of_heat_by_the_lowest_three_branches_in_100_nm_grains": 60, "lattice_thermal_diffusivity_mm2_per_s": 1.0, "isochoric_heat_capacity_MJ_per_m3_K": 2.91, "heat_carriers": {"median_free_path_nm": 25, "median_speed_km_per_s": 3.2, "median_lifetime_ps": 6.9, "percent_of_heat_capacity_that_carries_half_the_heat": 0.41}, "frequency_below_which_heat_is_carried_cm-1": {"50%": 61, "90%": 223}, "percent_of_heat_by_frequency_cm-1": {"0 to 50": 39, "50 to 100": 36, "100 to 150": 5, "150 to 200": 7, "200 to 250": 5, "250 to 300": 2, "300 to 350": 2, "over 350": 4}, "percent_of_heat_by_branch": {"1": 18, "2": 27, "3": 24, "4": 2, "5": 3, "6": 1, "7 to 60": 24}, "modes_that_carry_the_most_heat": [{"branch": 3, "at": "q = (0, 0, 1/5)", "equivalent_wavevectors": 2, "frequency_cm-1": 47, "speed_km_per_s": 6.3, "lifetime_ps": 18, "percent_of_heat": 4.6}, {"branch": 3, "at": "q = (1/5, 0, 0)", "equivalent_wavevectors": 2, "frequency_cm-1": 46, "speed_km_per_s": 6.3, "lifetime_ps": 18, "percent_of_heat": 4.4}, {"branch": 3, "at": "q = (0, 1/7, 0)", "equivalent_wavevectors": 2, "frequency_cm-1": 50, "speed_km_per_s": 5.8, "lifetime_ps": 13, "percent_of_heat": 3.5}, {"branch": 2, "at": "q = (0, 1/7, 0)", "equivalent_wavevectors": 2, "frequency_cm-1": 32, "speed_km_per_s": 3.7, "lifetime_ps": 26, "percent_of_heat": 2.9}, {"branch": 3, "at": "q = (1/5, 1/7, 0)", "equivalent_wavevectors": 4, "frequency_cm-1": 65, "speed_km_per_s": 5.6, "lifetime_ps": 7.0, "percent_of_heat": 2.7}, {"branch": 3, "at": "q = (0, 1/7, 1/5)", "equivalent_wavevectors": 4, "frequency_cm-1": 64, "speed_km_per_s": 5.5, "lifetime_ps": 7.0, "percent_of_heat": 2.5}, {"branch": 2, "at": "q = (0, 1/7, 1/5)", "equivalent_wavevectors": 4, "frequency_cm-1": 41, "speed_km_per_s": 3.5, "lifetime_ps": 15, "percent_of_heat": 2.3}, {"branch": 2, "at": "q = (1/5, 0, −1/5)", "equivalent_wavevectors": 2, "frequency_cm-1": 33, "speed_km_per_s": 3.8, "lifetime_ps": 24, "percent_of_heat": 2.3}], "heat_capacity_weighted_anharmonic_linewidth_percent_of_frequency": 4.4, "cubic_forces_at_classical_thermal_displacements_percent_of_harmonic": 21, "four_phonon_percent_of_heat_carrying_phonons_scattering": 8, "tunnelling_percent_of_conductivity": 23}, "structure": {"cell": {"a": 9.834, "b": 5.824, "c": 9.861, "beta": 107.78}, "sites": [["Ba", "8f", 0.1249, 0.2418, 0.6254], ["Mn", "4c", 0.25, 0.25, 0], ["Nb", "4e", 0, 0.2624, 0.25], ["O", "8f", 0.1185, 0.0354, 0.3701], ["O", "8f", 0.1264, 0.2673, 0.1236], ["O", "8f", 0.1266, 0.4787, 0.873]], "relaxed_in": "r²SCAN+U (U = 1.7 eV on Mn)", "starting_structure": "a calculated one from the Materials Project"}, "ground_state": {"method": "r²SCAN+U", "program": "dft", "energy_above_hull_meV_per_atom": 2, "magnetic_order": "antiferromagnetic"}, "notes_on_the_results": {"notes": ["The direction of the lowest principal value lies along b.", "The conductivity would be 7% higher without four-phonon scattering, and unchanged in the relaxation-time approximation.", "Our own correction for the longest sound waves, which phono3py's mesh samples poorly, gives 14% of the conductivity.", "The grains' walls are taken to scatter every phonon. The conductivity in grains includes 0.69 W/(m K) of tunnelling, which was calculated again with the walls' scattering added to the modes' widths. The values by axis within one grain include tunnelling.", "Tunnelling isn't calculated again for the mean values without four-phonon scattering and with one isotope of each element, but is held at 0.69 W/(m K).", "By the fitted force constants, the lowest optical mode at Γ is 83 cm⁻¹, moving the atoms mostly along b, with 80% of its kinetic energy on Ba and 13% on Nb; and the lowest mode of the waves that double the cell, at q = (0, 0, 1/2), is 55 cm⁻¹, moving the atoms mostly along b, with 64% of its kinetic energy on Ba, 15% on Nb and 13% on O. A mode can be low because its atoms are heavy, so these shares needn't show which atom is held most loosely.", "At 600 K its phonons are strongly damped. Heat then also shifts their frequencies, which is left out, and can change the value by a third or more.", "A separate calculation of its harmonic spectrum, by frozen waves, found no imaginary mode at its own wavevectors."]}, "run_times": {"this_property": ["Drawing of randomly displaced supercells: 3 s on 4 vCPUs (Intel Xeon).", "r²SCAN+U single point, 40 runs (spin-polarised): from 64 s (160 atoms, 4 k-points) to 7.8 min (200 atoms, 2×2×2 k-mesh) on 16 vCPUs, summing to 92 min.", "PBEsol+U single point, 2 runs (40 atoms, 16 k-points, spin-polarised): 46 to 75 s each on 4 vCPUs (Intel Xeon).", "PBEsol+U single point (40 atoms, 80 k-points, spin-polarised): 17 s on 16 vCPUs (AMD EPYC).", "PBEsol+U search for the lowest filling of the orbitals (40 atoms, 9 k-points, spin-polarised, light settings): 31 s on 4 vCPUs (Intel Xeon).", "PBEsol+U relaxation (40 atoms, 16 k-points, spin-polarised, 7 steps): 34 s on 16 vCPUs (Intel Xeon).", "PBEsol+U single point with band energies, 2 runs (40 atoms, 80 k-points, spin-polarised): 38 s (bands at 45 k-points) and 45 s (bands at 73 k-points) on 16 vCPUs (AMD EPYC).", "PBEsol+U DFPT permittivity and Born charges with their ground state (40 atoms, 48 k-points, further k-points of its own for the field's response, spin-polarised): 1.7 min on 16 vCPUs (AMD EPYC).", "phono3py and FourPhonon, phonon Boltzmann transport with three-phonon scattering and randomly sampled four-phonon processes, after a fit of force constants to given forces (20 atoms, 350 three-phonon q-points): 5.7 min on 16 vCPUs (Intel Xeon).", "Together these used 27 vCPU-hours."]}}